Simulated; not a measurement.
{"formula": "Sc3AlO6", "space_group": "Cmc2_1", "property": "lattice thermal conductivity", "of": {"temperature_K": 300}, "method": {"name": "the phonons' Boltzmann equation with three-phonon, four-phonon and isotope scattering, and wave-like tunnelling between branches, on forces from r²SCAN", "program": "The DFT code, phono3py 4.13 and FourPhonon 1.3, with our own scripts for the force constants", "known_error": "In our test of r²SCAN near 300 K on 44 crystals that are bonded in three dimensions, it lay typically 13% above single crystals' measured values and 50% above polycrystals', and one in ten was off by a factor of 2."}, "notes": ["The crystal is taken as perfectly ordered, and any mixing of its elements on one kind of site, as in a solid solution, would usually lower the conductivity, and greatly if their masses differ widely.", "The conductivity is a mean over directions, for the perfect lattice as it is at 0 K, whether or not that survives to this temperature.", "The force constants were fitted to the forces in 70 randomly displaced supercells, with Born charges found by perturbation theory with r²SCAN.", "The strongest bonds set the cubic forces' share, which says little of a loosely held atom.", "The carriers' medians are weighted by the heat that each mode carries, and that of the free path needn't be the product of the other two. These medians follow whichever modes still carry the heat, so more scattering can raise them.", "Branches are counted from the lowest at each wavevector.", "The phonons' mesh has 270 wavevectors, and a listed mode's share of the heat is that of all its equivalent wavevectors together. The modes nearest Γ also stand for the longer waves that the mesh misses, so their shares, and those of the lowest frequencies, depend on the mesh.", "Tunnelling between branches is in the conductivity, and is left out of the shares of the heat and of the medians.", "An element's sites are numbered in the order in which the structure lists them.", "Wavevectors q are in the reciprocal axes of the conventional cell. After ≡ comes the shortest equivalent one.", "The remaining notes are on the crystal's structure and ground state.", "The gap in r²SCAN is typically 20 to 30% too narrow, by our tests."], "caution": "The crystal's structure or ground state is in some doubt; see the notes after the results.", "structure": {"cell": {"a": 8.264, "b": 10.385, "c": 5.065}, "sites": [["Sc", "4a", 0, 0.1003, 0], ["Sc", "8b", 0.192, 0.3962, 0.0557], ["Al", "4a", 0, 0.3023, 0.585], ["O", "4a", 0, 0.2861, 0.2408], ["O", "4a", 0, 0.4574, 0.7288], ["O", "8b", 0.1595, 0.2305, 0.7631], ["O", "8b", 0.1618, 0.0227, 0.2779]], "relaxed_in": "r²SCAN", "starting_structure": "a calculated one from the Alexandria database"}, "values": {"conductivity_W_per_m_K": 4.6, "conductivity_by_axis_W_per_m_K": {"a": 4.7, "b": 3.3, "c": 5.9}, "isotopically_pure_conductivity_W_per_m_K": 4.6, "conductivity_in_100_nm_grains_W_per_m_K": 3.7, "conductivity_by_axis_within_one_100_nm_grain_W_per_m_K": {"a": 3.8, "b": 2.8, "c": 4.6}, "frequency_below_which_heat_is_carried_in_100_nm_grains_cm-1": {"50%": 104, "90%": 315}, "percent_of_heat_by_the_lowest_three_branches_in_100_nm_grains": 67, "lattice_thermal_diffusivity_mm2_per_s": 1.7, "isochoric_heat_capacity_MJ_per_m3_K": 2.77, "heat_carriers": {"median_free_path_nm": 18, "median_speed_km_per_s": 4.2, "median_lifetime_ps": 3.2, "percent_of_heat_capacity_that_carries_half_the_heat": 0.74}, "frequency_below_which_heat_is_carried_cm-1": {"50%": 93, "90%": 275}, "percent_of_heat_by_frequency_cm-1": {"0 to 100": 56, "100 to 150": 20, "150 to 200": 8, "200 to 250": 5, "250 to 300": 3, "300 to 350": 2, "350 to 400": 2, "over 400": 5}, "percent_of_heat_by_branch": {"1": 17, "2": 35, "3": 22, "4": 5, "5": 2, "6": 1, "7 to 60": 19}, "modes_that_carry_the_most_heat": [{"branch": 3, "at": "q = (0, 0, 1/9)", "equivalent_wavevectors": 2, "frequency_cm-1": 73, "speed_km_per_s": 9.8, "lifetime_ps": 11, "percent_of_heat": 5.7}, {"branch": 2, "at": "q = (1/5, 0, 1/9)", "equivalent_wavevectors": 4, "frequency_cm-1": 63, "speed_km_per_s": 5.6, "lifetime_ps": 13, "percent_of_heat": 4.4}, {"branch": 3, "at": "q = (1/5, 0, 0)", "equivalent_wavevectors": 2, "frequency_cm-1": 75, "speed_km_per_s": 9.2, "lifetime_ps": 8.0, "percent_of_heat": 4.0}, {"branch": 3, "at": "q = (1/5, 0, 1/9)", "equivalent_wavevectors": 4, "frequency_cm-1": 93, "speed_km_per_s": 8.2, "lifetime_ps": 5.1, "percent_of_heat": 3.5}, {"branch": 2, "at": "q = (1/5, 1/3, 1/9)", "equivalent_wavevectors": 8, "frequency_cm-1": 76, "speed_km_per_s": 4.7, "lifetime_ps": 6.7, "percent_of_heat": 3.3}, {"branch": 2, "at": "q = (1/5, 1/3, 0)", "equivalent_wavevectors": 4, "frequency_cm-1": 70, "speed_km_per_s": 5.6, "lifetime_ps": 7.2, "percent_of_heat": 2.9}, {"branch": 3, "at": "q = (0, 1/3, 1/9)", "equivalent_wavevectors": 4, "frequency_cm-1": 105, "speed_km_per_s": 7.7, "lifetime_ps": 3.2, "percent_of_heat": 2.4}, {"branch": 2, "at": "q = (0, 1/3, 1/9)", "equivalent_wavevectors": 4, "frequency_cm-1": 69, "speed_km_per_s": 5.3, "lifetime_ps": 6.4, "percent_of_heat": 2.4}], "heat_capacity_weighted_anharmonic_linewidth_percent_of_frequency": 2.3, "cubic_forces_at_classical_thermal_displacements_percent_of_harmonic": 14, "four_phonon_percent_of_heat_carrying_phonons_scattering": 7, "tunnelling_percent_of_conductivity": 17}, "ground_state": {"method": "r²SCAN", "program": "dft", "energy_above_hull_meV_per_atom": 73, "magnetic_order": "none"}, "notes_on_the_results": {"notes": ["The conductivity would be 7% higher without four-phonon scattering, and 1% lower in the relaxation-time approximation.", "Our own correction for the longest sound waves, which phono3py's mesh samples poorly, gives 13% of the conductivity.", "The grains' walls are taken to scatter every phonon. The conductivity in grains includes 0.79 W/(m K) of tunnelling, which was calculated again with the walls' scattering added to the modes' widths. The values by axis within one grain include tunnelling.", "Tunnelling isn't calculated again for the mean values without four-phonon scattering and with one isotope of each element, but is held at 0.79 W/(m K).", "By the fitted force constants, the lowest optical mode at Γ is 130 cm⁻¹, with 55% of its kinetic energy on Sc (45% on Sc2), 30% on O (13% on O2) and 15% on Al; and the lowest mode of the waves that double the cell, at the zone-boundary point q = (1, 0, 0) ≡ (0, 1, 0), is 64 cm⁻¹, moving the atoms mostly along a, with 46% of its kinetic energy on O (17% on O2 and 15% on O3), 40% on Sc (38% on Sc2) and 15% on Al. A mode can be low because its atoms are heavy, so these shares needn't show which atom is held most loosely.", "A separate calculation of its harmonic spectrum, by frozen waves, found no imaginary mode at its own wavevectors.", "The remaining notes are on the crystal's structure and ground state.", "The crystal lies 73 meV per atom above another structure of this formula, one from Alexandria in space group R-3."]}, "run_times": {"this_property": ["Drawing of randomly displaced supercells: 2 s on 4 vCPUs (AMD EPYC).", "r²SCAN single point, 64 runs: from 7 s (60 atoms, 12 k-points) to 25 s (100 atoms, 9 k-points) on 16 vCPUs (AMD EPYC), summing to 14 min.", "r²SCAN single point, 10 runs: from 14 s (60 atoms, 4 k-points) to 19 s (80 atoms, 3 k-points) on 4 vCPUs (AMD EPYC), summing to 2.8 min.", "r²SCAN DFPT permittivity and Born charges with their ground state (20 atoms, 48 k-points, further k-points of its own for the field's response): 11 s on 16 vCPUs (AMD EPYC).", "phono3py and FourPhonon, phonon Boltzmann transport with three-phonon scattering and randomly sampled four-phonon processes, after a fit of force constants to given forces (20 atoms, 270 three-phonon q-points): 5.8 min on 16 vCPUs (AMD EPYC).", "Together these used 5.4 vCPU-hours."]}}